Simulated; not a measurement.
{"film": "amorphous In–Ga–Zn oxide (In:Ga:Zn = 3:2:1)", "defect": "one added H", "method": "Plane-wave PAW DFT in VASP 6.6.1, with the potentials In_d, Ga_d_GW, Zn, O and H, at 450 eV, in a periodic amorphous cell of about 72 metal atoms, made self-consistent at the one k-point (¼, ¼, ¼). Each run begins with a rough one in PBEsol, which in a charged cell gives a BRMIX warning, as it starts from neutral atoms. Every run is a single point at a structure that r²SCAN relaxed in our DFT code, in a cell that a learned potential had quenched. A defect's structure is a minimum from a search about one site. It needn't be the lowest there, nor its charge the stable one. The cell has one defect for about 100 O, and a uniform background cancels any charge. Its O are matched to the perfect film's by the least movement, which also names any vacant site, and a distance from the defect is from the nearest of that site and its H. r²SCAN and LAK are meta-GGAs, and HSE06 is a screened hybrid. A quadrupole coupling, as NMR sees it, is C_Q = eQV_zz/h, where V_zz is the largest principal value in size of the electric field gradient at the nucleus, with the atoms at rest and no spin. η is that tensor's asymmetry, from 0 to 1, and near 1 the sign of C_Q means little. Q is 2.85783 for ²H, −25.58 for ¹⁷O, 772 for ¹¹⁵In, 107 for ⁷¹Ga and 122 for ⁶⁷Zn, in mb (Pyykkö, Mol. Phys. 116, 1328, 2018), the last good to 8%. The cores are frozen, so their polarisation is left out. The atoms described are any H, any hydroxyl's O, the nearest metal to any H on metal and, where electrons are trapped, the nearby metal or pair of metals whose spheres gain most s electrons in r²SCAN. Beside an H, those must also match the metals that hold the electrons in our DFT code. If that leaves no O or no metal, the most changed one is added, which is that within 4 Å whose 1s level the defect moves most, up or down. In, Ga and Zn count as bonded to O within 2.65, 2.35 and 2.5 Å, and to H within 2.45, 2.2 and 2.25, and H to O within 1.3.", "film's_making": "The film is modelled by 8 cubic, periodic and stoichiometric cells of 174 atoms, with no surface and no hydrogen of their own. A learned potential cooled each from a melt, at 10 K/ps from 1,900 to 700 K, at no pressure. r²SCAN relaxed the cells to zero pressure, though a cube keeps a shear stress of about 1 GPa, and aged them: it put a vacancy (neutral, and +2) or a proton at each O, or a hydride beside each metal atom, relaxed, undid that and relaxed again, and kept any form that was over 0.04 eV lower with no O–O or metal–metal bond. A wider search can still find lower ones. A sputtered or ALD film isn't made so, and its structure may differ.", "known_errors": "Against PySCF's r²SCAN with all electrons in 11 small molecules, the gradients at In, Ga and Zn were on average 10 to 12% too small with the usual potentials, and 2 to 4% with semicore ones, which free the next s and p shells. With either they were about 4% too small at O, and 3% too large at H. In four cells of amorphous InGaZnO₄, semicore potentials raised In's by 10%, Ga's by 9% and Zn's by 4%. No value here is corrected for that. In five defects' cells with the usual potentials, a cutoff of 600 eV or four k-points moved an element's in r²SCAN by under 1% on average. No larger cell was tried, and no second code has repeated a film.", "lab_check": "Against seven measured couplings of Zn, Ga and O in crystalline oxides and hydroxides, r²SCAN's median miss was 20%, which misses our bar of 15%, LAK's 20% and HSE06's 18%. r²SCAN's were 20 to 26% too small at three Ga, 43% at the one Zn, and up to 17% too large at three O. With semicore potentials, which we tried afterwards, its median miss was 18%. We found none at In or H, or in a film.", "series": "Quadrupole couplings: added H atoms in amorphous In–Ga–Zn oxide (In:Ga:Zn = 3:2:1)", "cell": {"name": "cell 7, site 111", "atoms_with_no_defect": "In36 Ga24 Zn12 O102", "side_Å": 13.07, "film's_density_g/cm³": 6.15}, "charge": "+1", "hydrogen_is": "a hydroxyl", "atoms_within_4_Å_of_the_defect_or_described_below,_by_their_numbers_in_this_cell,_xyz_in_Å": "H 174: 0.00 0.00 0.00; O 111: 0.94 0.34 -0.12; O 117: -1.21 -1.04 0.33; In 19: 1.40 -0.78 -2.02; In 22: 1.35 0.73 2.09; Ga 38: 1.20 2.22 -0.72; O 158: -0.75 1.31 2.23; Ga 44: -1.85 -1.48 -1.36; O 114: -0.63 -0.90 -2.57; O 100: 1.39 -1.41 2.25; O 156: 0.92 1.36 -2.52; In 8: -2.45 0.00 1.81; In 13: -0.33 -2.58 1.58; O 90: -0.28 3.33 -0.23; O 163: 2.10 2.53 1.04; O 142: 3.10 -1.65 -0.65; O 147: -3.09 1.83 0.66; Zn 62: -3.21 1.34 -1.28; O 135: -1.70 -1.73 2.90; O 105: -3.45 -0.56 -1.50; In 33: -1.69 3.19 1.37; O 141: 3.46 0.43 1.68; O 122: -2.08 2.07 -2.69", "nuclei": [{"nucleus": "²H of atom 174", "is": "a hydroxyl's H", "neighbours_(and_how_many_O_each_metal_has)": "nearest O at 1.008 and 1.63 Å; its O has Ga at 1.99 Å (5 O), In at 2.25 Å (6 O), In at 2.28 Å (6 O)", "C_Q_MHz": {"r²SCAN": 0.179, "LAK": 0.176, "HSE06": 0.179}, "η": {"r²SCAN": 0.07, "LAK": 0.08, "HSE06": 0.07}}, {"nucleus": "¹⁷O of atom 111", "is": "a hydroxyl's O", "neighbours_(and_how_many_O_each_metal_has)": "Ga at 1.99 Å (5 O), In at 2.25 Å (6 O), In at 2.28 Å (6 O); H at 1.008 Å", "from_the_defect_Å": 1.01, "in_the_perfect_film": "Ga at 1.85 Å (5 O), In at 2.08 Å (6 O), In at 2.15 Å (6 O)", "moved_from_there_Å": 0.26, "in_the_perfect_film_in_r²SCAN": {"C_Q_MHz": 5.64, "η": 0.43}, "C_Q_MHz": {"r²SCAN": -4.21, "LAK": -4.48, "HSE06": -4.19}, "η": {"r²SCAN": 0.74, "LAK": 0.65, "HSE06": 0.78}}, {"nucleus": "⁷¹Ga of atom 38", "is": "the most changed metal within 4 Å", "neighbours": "O at 1.85, 1.91, 1.99, 2.00 and 2.02 Å; nearest metal In at 3.04 Å", "from_the_defect_Å": 2.62, "in_the_perfect_film": "O at 1.85, 1.85, 1.94, 2.07 and 2.07 Å; nearest metal In at 3.05 Å", "moved_from_there_Å": 0.06, "in_the_perfect_film_in_r²SCAN": {"C_Q_MHz": -26.9, "η": 0.28}, "C_Q_MHz": {"r²SCAN": -14.5, "LAK": -14.6, "HSE06": -14.9}, "η": {"r²SCAN": 0.86, "LAK": 0.85, "HSE06": 0.86}}], "other_atoms_within_4_Å": {"columns": "the atom (and its neighbours), its distance from the defect in Å, C_Q in MHz in the perfect film in r²SCAN, the same here in r²SCAN, LAK and HSE06, and η here in r²SCAN", "rows": ["O 117 (In2Ga) 1.63 5.34 3.03 2.79 3.23 0.30", "In 19 (6 O) 2.58 229 -211 -207 -222 0.11", "In 22 (6 O) 2.59 -70 -103 -102 -111 0.94", "O 158 (In3Zn) 2.69 2.89 -3.02 -2.86 -3.18 0.95", "Ga 44 (4 O) 2.74 -9.0 8.8 8.8 9.2 0.49", "O 114 (In2Ga) 2.80 5.21 5.27 4.88 5.52 0.30", "O 100 (In4) 3.00 1.14 1.09 0.98 1.21 0.41", "O 156 (In3Ga) 3.01 2.70 3.14 2.95 3.29 0.41", "In 8 (6 O) 3.04 -60 89 86 93 0.65", "In 13 (5 O) 3.04 246 232 229 244 0.78", "O 90 (In2GaZn) 3.35 3.22 3.24 3.00 3.41 0.67", "O 163 (In2Ga2) 3.45 -2.23 1.40 1.34 1.45 0.86", "O 142 (In3Ga) 3.57 -3.05 -2.64 -2.51 -2.70 0.64", "O 147 (In3Zn) 3.65 -1.47 -1.52 -1.40 -1.60 0.73", "Zn 62 (4 O) 3.71 18.6 17.6 17.8 18.0 0.33", "O 135 (In2Ga) 3.78 -3.40 -3.57 -3.35 -3.73 0.97", "O 105 (Ga2Zn) 3.80 4.95 4.90 4.51 5.12 0.68", "In 33 (5 O) 3.87 212 224 222 238 0.81", "O 141 (In2Ga) 3.87 5.16 5.28 4.83 5.57 0.82", "O 122 (InZn3) 3.98 -2.04 -1.94 -1.87 -1.98 0.78"]}, "run_times": ["r²SCAN ground state, with core levels and field gradients, in VASP, 2 runs (174 to 175 atoms): 1,096 to 1,296 s each on 16 vCPUs (AMD EPYC, Intel Xeon).", "LAK ground state, with core levels and field gradients, in VASP (175 atoms): 712 s on 16 vCPUs (Intel Xeon).", "HSE06 ground state, with core levels and field gradients, in VASP (175 atoms): 3,562 s on 16 vCPUs (AMD EPYC)."]}